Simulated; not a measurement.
{"formula": "Ce3TiSb5", "space_group": "P6_3/mcm", "property": "surface energy and work function", "of": {"face": "(1 0 -1 0)", "termination": "Ce, with Sb at 0.41 Å beneath it as cut"}, "method": {"name": "r²SCAN+rVV10 on a slab", "program": "dft", "known_error": "In our r²SCAN tests on four faces of Fe and Ni, work functions were 0.25 to 1.0 eV too low, and Fe's mean surface energy matched measurement; other magnets' are untested."}, "notes": ["The slab was started in the crystal's magnetic order, and no other was tried at the face.", "Its f electrons can settle in other orbitals than the crystal's, which isn't checked directly. In our tests that moved a metal's surface energy by about 0.1 J/m², and made an oxide's far too high.", "The surface stress is rough: in our test on one face of a metal, it went from 0.8 to 1.9 N/m with the mesh and the thickness.", "The moments are sizes, for each element's outermost atoms, however deep those lie. Each is within a sphere whose radius is about 0.4 of its atom's shortest bond, so a change in that bond at the face changes the value by that alone.", "The cut breaks 20.5 Ce–Sb (3.32 to 3.44 Å) and 6.8 Ce–Ce (3.81 Å) bonds per nm², for the two new faces together.", "The slab is bare and stoichiometric. A learned potential (PET-OMat) chose its cut and starting positions, from which r²SCAN+rVV10 relaxed it. A reconstruction may have been missed, and no other thickness was tried.", "The values leave out spin–orbit coupling.", "The remaining notes are on the crystal's structure and ground state.", "r²SCAN leaves the 4f electron of trivalent Ce at the Fermi level, which can make an insulator a metal. A partly filled 4f shell has several states in r²SCAN, and a calculation can end in one that is up to 0.1 eV per atom above the lowest.", "r²SCAN+rVV10 can give a metal moments that are too large, or that the real one lacks, and can choose the wrong order."], "caution": "Some of these results are doubtful; see the notes after them.", "values": {"surface_energy_J_per_m2": 0.85, "work_function_eV": 3.35, "tensile_surface_stress_averaged_over_directions_N_per_m": 0.5, "outer_atoms_move_out_from_slab_middle_A": {"Ce": -0.26}, "moment_within_spheres_of_topmost_atoms_μB": {"Ce": 0.93}, "their_moment_within_spheres_in_the_crystal_μB": {"Ce": 0.96}}, "structure": {"cell": {"a": 9.429, "c": 6.217}, "sites": [["Ce", "6g", 0.3833, 0, 0.25], ["Ti", "2b", 0, 0, 0], ["Sb", "4d", "1/3", "2/3", 0], ["Sb", "6g", 0.7479, 0, 0.25]], "relaxed_in": "r²SCAN+rVV10", "starting_structure": "a measured one from the Crystallography Open Database", "slab": {"atoms": 36, "thickness_A": 16.3, "surface_cell": {"a": 6.22, "b": 9.43, "gamma": 90.0}}}, "ground_state": {"method": "r²SCAN+rVV10", "program": "dft", "energy_above_hull_meV_per_atom": 0, "magnetic_order": "ferromagnetic", "kind_of_order_is_decided_in_this_method": false}, "notes_on_the_results": {"notes": ["Those differ slightly, which adds to the error of any difference between the runs, and can by itself fail a check.", "The remaining notes are on the crystal's structure and ground state.", "The magnetic order is undecided, since the lowest states are too close to rank with confidence."]}, "run_times": {"this_property": ["The learned potential PET-OMat, first guess at the structure, which DFT may not use (18 atoms): 6 s on 4 vCPUs (AMD EPYC).", "The learned potential PET-OMat, screening and relaxations of candidate slabs, 3 runs (at most 96 atoms): from 22 s (1 face) to 90 s (11 faces) on 16 vCPUs (Intel Xeon), summing to 2.7 min.", "r²SCAN+rVV10 relaxation in a fixed cell (36 atoms, 24 k-points, spin-polarised, cell with vacuum, 4 steps): 29 min on 16 vCPUs (Intel Xeon).", "r²SCAN+rVV10 relaxation in a fixed cell (36 atoms, 16 k-points, spin-polarised, cell with vacuum, 6 steps): 2.7 h on 32 vCPUs (Intel Xeon).", "r²SCAN+rVV10 single point, 3 runs (spin-polarised): from 4.8 min (18 atoms, 396 k-points) to 38 min (36 atoms, 54 k-points, cell with vacuum) on 16 vCPUs (Intel Xeon), summing to 56 min.", "r²SCAN+rVV10 single point (36 atoms, 36 k-points, spin-polarised, cell with vacuum): 75 min on 32 vCPUs (Intel Xeon).", "r²SCAN+rVV10 relaxation in a fixed cell, with its SCF unconverged (36 atoms, 16 k-points, spin-polarised, cell with vacuum): 24 min on 16 vCPUs (Intel Xeon).", "r²SCAN+rVV10 relaxation in a fixed cell, with its SCF unconverged, 2 runs (72 atoms, 12 k-points, spin-polarised, cell with vacuum): 68 min to 1.8 h each on 32 vCPUs (Intel Xeon).", "r²SCAN+rVV10 single point, with its SCF unconverged (36 atoms, 36 k-points, spin-polarised, cell with vacuum): 71 min on 16 vCPUs (Intel Xeon).", "r²SCAN+rVV10 relaxation in a fixed cell, out of memory (72 atoms, 12 k-points, spin-polarised, cell with vacuum): 4 s on 32 vCPUs (Intel Xeon).", "r²SCAN+rVV10 relaxation in a fixed cell, 2 runs (54 atoms, 16 k-points, spin-polarised, cell with vacuum): 34 min (7 steps) and 1.8 h (15 steps) on 16 vCPUs (Intel Xeon).", "r²SCAN+rVV10 single point, 3 runs (spin-polarised): from 6.0 min (18 atoms, 420 k-points) to 38 min (54 atoms, 30 k-points, cell with vacuum) on 16 vCPUs (Intel Xeon), summing to 82 min.", "Together these used 329 vCPU-hours.", "These runs were for 5 cuts of its faces together."]}}